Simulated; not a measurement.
{"formula": "CaCoTe2O8", "space_group": "Cmmm", "property": "surface energy and band edges", "of": {"face": "(1 1 1)", "terminations": ["half a plane of CoO2, with O at 0.70 Å beneath it as cut", "half a plane of CoO2, with O at 0.70 Å beneath it as cut"]}, "method": {"name": "r²SCAN+U (U = 2.3 eV on Co) on a slab, with HSE06 for the band edges that are marked so", "program": "dft", "known_error": "Magnets with a gap are untested, and on ten faces of other crystals ionisation energies were on average 0.8 eV too low in r²SCAN and 0.4 eV off in HSE06, and up to 1.7 and 1.1 too low. No slab in those tests had a U."}, "notes": ["The band edges are the crystal's own, and leave out the face's states in the gap, which either side may hold.", "The moments are sizes, for each element's outermost atoms, however deep those lie. Each is within a sphere whose radius is about 0.4 of its atom's shortest bond, so a change in that bond at the face changes the value by that alone.", "The cut leaves half of one plane on each side, and a face that ends in a whole plane can have very different values.", "The cut breaks 7.8 Co–O (2.07 to 2.25 Å), 5.2 Ca–O (2.20 Å) and 5.2 Te–O (2.01 Å) bonds per nm², for the two new faces together.", "The slab's two sides end in the same planes, but their atoms may lie differently, so its energy and stress are their means, and any pair of numbers has one for each.", "The slab is bare and stoichiometric. A learned potential (PET-OMat) chose its cut and starting positions, from which r²SCAN+U relaxed it, with its middle held. A reconstruction may have been missed.", "The values leave out spin–orbit coupling.", "The remaining notes are on the crystal's structure and ground state.", "In our tests on oxides, the gap in r²SCAN with a U missed measured ones by 0.5 eV on average, and was about as often too wide as too narrow.", "r²SCAN+U can choose the wrong magnetic order, or give one to a crystal that really has none."], "caution": "Some of these results are doubtful; see the notes after them.", "values": {"mean_surface_energy_J_per_m2": 0.96, "ionisation_energy_eV": [7.2, 7.56], "electron_affinity_eV": [5.96, 6.32], "ionisation_energy_hse06_eV": [7.7, 8.07], "electron_affinity_hse06_eV": [5.73, 6.1], "filled_surface_states_above_valence_top_eV": 0.61, "mean_tensile_surface_stress_averaged_over_directions_N_per_m": 0.1, "outer_atoms_move_out_from_slab_middle_A": [{"O": {"least": 0.09, "greatest": 0.45}, "Co": -1.07}, {"Co": -1.77, "O": {"least": -0.01, "greatest": 0.45}}], "moment_within_spheres_of_topmost_atoms_μB": [{"Co": 2.5}, {"Co": 0.89}], "their_moment_within_spheres_in_the_crystal_μB": [{"Co": 2.63}, {"Co": 2.63}]}, "structure": {"cell": {"a": 6.622, "b": 7.125, "c": 6.241}, "sites": [["Ca", "2a", 0, 0, 0], ["Co", "2d", 0, 0, 0.5], ["Te", "4l", 0, 0.5, 0.2549], ["O", "4i", 0, 0.3264, 0], ["O", "4j", 0, 0.3153, 0.5], ["O", "8o", 0.2202, 0, 0.2642]], "relaxed_in": "r²SCAN+U (U = 2.3 eV on Co)", "starting_structure": "a calculated one from the Alexandria database", "slab": {"atoms": 120, "thickness_A": 19.1, "surface_cell": {"a": 7.91, "b": 9.73, "gamma": 92.6}}}, "ground_state": {"method": "r²SCAN+U", "program": "dft", "energy_above_hull_meV_per_atom": 109, "magnetic_order": "antiferromagnetic"}, "notes_on_the_results": {"notes": ["Those differ slightly, which adds to the error of any difference between the runs, and can by itself fail a check.", "Relaxing forms new Co–O bonds of 1.95 Å in place of severed ones.", "It moves Co atoms by up to 2.3 Å, so the values are of a face that has rearranged, and may no longer end as it was cut.", "The slab was started in the crystal's magnetic order, and no other was tried, but the spins of some Co atoms near a face turned over. Some Co atoms near a face lost over 1.5 μB. That may be real, but the run may also have settled in a higher state, which would make its values false.", "In HSE06 the crystal and the slab may have their open shells in different states, so its band edges are less sure.", "In the slab's middle, the orbitals that have a U started from the crystal's own filling. Near its faces they went on from a thinner slab's, which had started from that too. The free atoms were slightly shaken. Some or all of the outer Co ions ended in another filling than the crystal's. The outer ions' other fillings weren't searched, and one may lie lower.", "Another cut of this face gives 1.03 J/m²."]}, "run_times": {"this_property": ["The learned potential PET-OMat, first guess at the structure, which DFT may not use (24 atoms): 8 s on 4 vCPUs (Intel Xeon).", "The learned potential PET-OMat, screening and relaxations of candidate slabs, 4 runs: from 2.6 min (at most 96 atoms, 1 face) to 6.3 min (at most 200 atoms, 3 faces) on 16 vCPUs, summing to 17 min.", "r²SCAN+U relaxation in a fixed cell, 10 runs (spin-polarised): from 93 s (24 atoms, 48 k-points, 6 steps) to 27 min (120 atoms, 9 k-points, cell with vacuum, 8 steps) on 16 vCPUs, summing to 69 min.", "r²SCAN+U single point, 15 runs (spin-polarised): from 8 s (24 atoms, 56 k-points) to 4.3 min (120 atoms, 8 k-points, cell with vacuum) on 16 vCPUs, summing to 25 min.", "r²SCAN+U single point with band energies, 3 runs (120 atoms, bands at 17 k-points, spin-polarised, cell with vacuum): from 8.7 min (12 k-points) to 12 min (8 k-points) on 16 vCPUs, summing to 30 min.", "r²SCAN+U single point with band energies (24 atoms, 30 k-points, bands at 1 k-point, spin-polarised): 20 s on 4 vCPUs (Intel Xeon).", "HSE06 single point with band energies (24 atoms, 30 k-points, bands at 1 k-point, spin-polarised): 22 s on 16 vCPUs (AMD EPYC).", "HSE06 single point (72 atoms, 2 k-points, spin-polarised, cell with vacuum): 50 min on 16 vCPUs (Intel Xeon).", "HSE06 single point, 2 runs (72 atoms, 6 k-points, spin-polarised, cell with vacuum): 3.4 to 5.7 h each on 32 vCPUs (Intel Xeon).", "r²SCAN+U relaxation in a fixed cell, with its SCF unconverged (72 atoms, 6 k-points, spin-polarised, cell with vacuum): 22 min on 16 vCPUs (Intel Xeon).", "r²SCAN+U relaxation in a fixed cell (72 atoms, 6 k-points, spin-polarised, cell with vacuum, 15 steps): 74 min on 32 vCPUs (AMD EPYC).", "Together these used 387 vCPU-hours.", "These runs were for 4 cuts of its faces together."]}}